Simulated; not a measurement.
{"step": "Ni(tmeda)Cl2* → Ni(CH3N(CH3)CH2CHN(CH3)CH3)Cl2* + H*", "abbreviations": {"tmeda": "tetramethylethylenediamine, C6H16N2"}, "face": "δ-Ni₂Si(100)", "about": "Part of a network of reactions for the thermal atomic layer deposition of Ni2Si on itself. The slab was cut from the crystal at rev-vdW-DF2's lattice (a = 5.016, b = 3.715, c = 7.040 Å), and is 6.9 Å thick, with its lowest 44% of atoms held and Ni outermost. In rev-vdW-DF2 it had the lowest surface energy, by only 1 to 3%, of 57 endings of 9 low-index faces that aren't polar, each in its smallest cell, at chemical potentials midway between those of the film's equilibria with its two neighbouring solids. In rev-vdW-DF2's tests of this slab with Cl, CO and an adatom, a finer k-mesh than the energies' moved an energy of adsorption by up to 0.007 eV (0.5%), a wider cell (where the site was the same) by 0.009 eV (0.7%), and more held layers by 0.07 eV (5.0%), where the percentages are of those energies' mean size. The film is taken to be this form of the crystal, though it may grow in another, or be amorphous.", "method": "Plane-wave PAW DFT in our DFT code. rev-vdW-DF2 made the structures and vibrations, from starts that learned potentials proposed, and r²SCAN+rVV10, optB88-vdW and RPBE are single points on those structures. optB88-vdW is close kin to rev-vdW-DF2, so their agreement shows little, and RPBE has no dispersion, so it binds large fragments too weakly. A star marks what is adsorbed. Each fragment is alone in its cell on a clean face, where a film that grows is crowded and rough. Energies are electronic, with no zero-point energy unless they say so. The slab is Ni72Si36, with its lowest 48 atoms held, in a cell of 1.57 nm² by 25 Å, with a dipole correction. Its k-mesh is 2×2 shifted for structures and 2×2 shifted for energies, which are extrapolated from a Gaussian smearing of 0.2 eV. Each energy had a search for lower electronic states. rev-vdW-DF2's also tested for a magnet, and the other methods have spin only where it found one. Wavenumbers are with the slab held still, so by the reduced mass the stretch of a bond to one of its atoms is too low, by up to about half where that atom is much the lighter. Reactants and products are each at their lowest found, and apart, from runs that aren't among those timed here. For a metal complex that any cycle doses, a whole silane, H2, O2, O3 and N2O, that is only among the forms in which it lands from the gas. Free molecules and solids were relaxed in rev-vdW-DF2 too, in cells and meshes of their own, and each method has one cutoff for them and the slab. Atoms count as bonded within 1.22 times the sum of their covalent radii plus 0.1 Å, and hollows of different stacking aren't told apart.", "search": "The learned potential PET-MAD began 18 scans and 40 guesses with the bonds half made, and refined the lowest, which it also tried at 24 other places. Another learned potential climbed from 32 copies of the lowest tops. DFT tried 2 of the lowest paths, and a lower one may exist. Moves between sites and conformers are taken to be faster than the step. One calculator jumped between all these structures, which is the likely cause of any warning on its trajectory's energy.", "known_errors": ["Against 15 barriers of small molecules on Ru, Rh, Ir and NiAl, derived from measurements (three are those of functionals that match molecular beams, one of them RPBE), the mean absolute error was 0.41 eV (46% of the mean size) in rev-vdW-DF2, 0.50 (55%) in r²SCAN+rVV10, 0.35 (39%) in optB88-vdW and 0.16 (18%) in RPBE. On average rev-vdW-DF2 put the 7 from the gas 0.56 eV (77%) too low, the 5 splittings on the surface 0.29 eV (31%) too low and the 3 recombinations 0.28 eV (22%) too high. In rev-vdW-DF2, 29 differences between them of over 0.2 eV (0.87 on average) were 58% off, and 86% had the right sign. So rev-vdW-DF2 missed our pass mark (0.2 eV and 25%, with differences under 50% off and 85% right in sign). RPBE met it. Trends between faces are barely tested. No measured case had a halogen, a precursor or a large ligand, or was on Mo or a silicide.", "In all 26 whole reactions that were checked against tabulated enthalpies (of metal halides, carbonyls and RuO₄), all four methods put the way from the gaseous precursor to the film too far uphill, by a mean 1.6 to 1.9 eV a molecule (47% to 57% of the mean size). Their spread doesn't show this error, and how it's shared among the steps is unknown.", "A random 162 steps were searched again on PET-MAD alone, about three times as hard and from another seed. In rev-vdW-DF2 its top was over 0.1 eV lower (about 14% of a typical barrier) in 24, and that much higher in 11. Only 10 of the lower ones were converged saddles that lead to the products, and those were at most 0.5 eV lower.", "As a test of the program alone, VASP made r²SCAN+rVV10 single points on the same structures for 1099 steps of smaller fragments without spin. Its barriers differed from our DFT code's by a mean 0.004 eV (0.6% of their mean size), and by at most 0.03."], "outcome": "The top is a saddle that was converged on DFT's forces, with a negative curvature along its mode. DFT relaxations from its two sides gave the structures before and after it. Those could stop at 0.05 eV/Å, so either may be a shelf and no true minimum.", "top_above_the_reactants_eV": {"rev-vdW-DF2": 0.75, "r²SCAN+rVV10": 0.9, "optB88-vdW": 0.86, "RPBE": 1.0, "range": "0.25 eV, 28% of their mean size (0.15 eV without RPBE)"}, "top_above_the_free_molecule_eV": {"rev-vdW-DF2": -1.85, "r²SCAN+rVV10": -1.42, "optB88-vdW": -1.83, "RPBE": 0.12, "range": "1.97 eV, 151% of their mean size (0.43 eV without RPBE)", "signs": "differ, but only by RPBE's"}, "reaction_energy_eV": {"rev-vdW-DF2": -0.89, "r²SCAN+rVV10": -0.89, "optB88-vdW": -0.69, "RPBE": -0.22, "range": "0.67 eV, 100% of their mean size (0.20 eV without RPBE)", "signs": "agree"}, "rates": {"about": "By transition-state theory, at kT/h over the highest in free energy of the top and the two sides, with no tunnelling, diffusion or count of equivalent paths. Where two fragments meet, a constant is per site, and is to be multiplied by both coverages. The adsorbate's atoms vibrate harmonically on a rigid slab, with imaginary modes and those under 50 cm⁻¹ raised to that, which understates the entropy of what is loosely bound.", "°C": [200, 300, 400], "forward": {"rev-vdW-DF2_zero_point_change_to_the_top_eV": -0.24, "rev-vdW-DF2_prefactor_over_the_top_at_300_°C_per_s": "1.1e+14", "log10_rate_constant_per_s": {"rev-vdW-DF2": [8.5, 9.6, 10.4], "r²SCAN+rVV10": [6.9, 8.2, 9.2], "optB88-vdW": [7.2, 8.5, 9.5], "RPBE": [5.7, 7.3, 8.4], "range": [2.8, 2.3, 2.0], "range_without_RPBE": [1.6, 1.4, 1.2]}}, "backward": {"rev-vdW-DF2_zero_point_change_to_the_top_eV": -0.03, "rev-vdW-DF2_prefactor_over_the_top_at_300_°C_per_s": "1.1e+14", "log10_rate_constant_per_s": {"rev-vdW-DF2": [-3.2, -0.1, 2.1], "r²SCAN+rVV10": [-4.8, -1.4, 0.9], "optB88-vdW": [-2.3, 0.7, 2.7], "RPBE": [1.2, 3.5, 5.2], "range": [6.0, 4.9, 4.3], "range_without_RPBE": [2.5, 2.1, 1.8]}}, "from_the_gas": {"about": "Of an ideal gas that is trapped at every collision, and then either leaves or takes this step, on 15 sites a nm².", "collisions_per_site_and_s_at_10_Pa": [5200.0, 4700.0, 4300.0], "log10_chance_per_collision": {"rev-vdW-DF2": [0.0, 0.0, 0.0], "r²SCAN+rVV10": [0.0, 0.0, 0.0], "optB88-vdW": [0.0, 0.0, 0.0], "RPBE": [-3.5, -3.3, -3.2], "range": [3.5, 3.3, 3.2], "range_without_RPBE": [0.0, 0.0, 0.0]}}}, "in_rev-vdW-DF2": {"apart": {"Ni(tmeda)Cl2*": "Cl to 1 Ni (×2)", "Ni(CH3N(CH3)CH2CHN(CH3)CH3)Cl2*": "Ni to 3 Ni and 2 Si; C to 1 Ni; N to 1 Ni; Cl to 1 Ni; Cl to 2 Ni", "H*": "H to 2 Ni"}, "along_the_path": {"before": {"eV_against_the_top_on_the_structures_mesh": -0.73, "parting_C14–H15_Å": 1.17, "bonded": "Ni to 4 Ni and 1 Si; H to 1 Ni; Cl to 1 Ni (×2)"}, "top": {"eV_against_the_top_on_the_structures_mesh": 0.0, "parting_C14–H15_Å": 1.89, "bonded": "Ni to 4 Ni and 1 Si; H to 1 Ni; Cl to 1 Ni (×2)"}, "after": {"eV_against_the_top_on_the_structures_mesh": -0.27, "parting_C14–H15_Å": 2.49, "bonded": "Ni to 4 Ni and 1 Si; C to 1 Ni; H to 1 Ni and 1 Si; Cl to 1 Ni (×2)"}}, "at_the_top": {"bonds_to_the_slab_Å": {"Ni1–Si(s)": [2.24], "Ni1–Ni(s)": [2.54, 2.67, 2.7, 2.72], "H15–Ni(s)": [1.49], "Cl26–Ni(s)": [2.23], "Cl27–Ni(s)": [2.18]}, "own_bonds_Å": {"Ni1–N6": 2.09, "C2–N6": 1.49, "N6–C7": 1.49, "N6–C11": 1.5, "C11–C14": 1.52, "C14–N17": 1.38, "N17–C18": 1.45, "N17–C22": 1.45, "Ni1–Cl26": 2.38, "Ni1–Cl27": 2.41}, "bader_charge_e": -0.5, "bader_charges_e": {"Ni1": 0.33, "C2": 0.28, "N6": -0.9, "C7": 0.29, "C11": 0.29, "C14": 0.36, "N17": -1.04, "C18": 0.33, "C22": 0.33, "Cl26": -0.52, "Cl27": -0.54}, "work_function_eV": {"clean": 4.96, "with_it": 4.06}, "d_band_centre_of_the_bonded_atoms_when_clean_eV": -1.49, "largest_move_of_a_slab_atom_Å": 0.42, "wavenumbers_cm-1": "664i 38 49 57 68 77 87 100 111 126 139 161 171 182 202 210 225 231 236 244 251 258 271 301 331 351 389 431 469 484 504 633 759 805 899 924 938 988 1032 1041 1067 1080 1110 1124 1144 1158 1205 1214 1276 1327 1376 1379 1388 1392 1404 1416 1418 1423 1429 1434 1439 1442 1448 1463 1476 1918 2820 2866 2889 2893 2901 2940 2978 2981 2988 3010 3030 3033 3049 3052 3098", "structure_Å": "Ni1 0.00 0.00 1.28; C2 2.41 0.66 2.84; H3 1.98 1.66 2.84; H4 3.06 0.52 3.73; H5 3.01 0.52 1.93; N6 1.31 -0.35 2.86; C7 0.55 -0.11 4.12; H8 1.20 -0.27 4.99; H9 -0.33 -0.76 4.17; H10 0.20 0.93 4.12; C11 1.97 -1.70 2.87; H12 2.89 -1.57 2.27; H13 2.29 -1.91 3.91; C14 1.32 -2.94 2.29; H15 -0.19 -2.83 1.15; H16 2.03 -3.47 1.64; N17 0.67 -3.84 3.10; C18 0.41 -5.15 2.54; H19 0.26 -5.88 3.35; H20 -0.51 -5.14 1.91; H21 1.25 -5.47 1.91; C22 -0.32 -3.40 4.07; H23 -0.62 -4.26 4.68; H24 0.09 -2.63 4.73; H25 -1.22 -3.00 3.56; Cl26 -0.44 2.27 1.85; Cl27 -2.11 -0.69 2.23; Si(s) -0.17 -0.10 -0.96; Ni(s) 2.04 -0.03 -0.52; Ni(s) -1.00 1.96 -0.28; Ni(s) -2.38 -0.27 0.11; Ni(s) 0.67 -2.16 0.13"}}, "notes": ["Ni(tmeda)Cl2* is taken as it lands from the gas, with no full bond from its Ni to the slab. A form with one may be much lower, and may be the one in which it lands on another face.", "Whatever has over nine atoms other than H is in a wider cell than the rest. Each energy is taken against its own cell's clean slab."], "doubts": ["Some of these results are doubtful; see the notes after them."], "notes_on_the_results": {"doubts": ["Each method takes the free molecule at its own lowest spin, with 0 unpaired electrons in rev-vdW-DF2, but 2 in r²SCAN+rVV10 and 2 in RPBE. On the surface they all began from rev-vdW-DF2's spin, so one that favours another may bind it too weakly, by up to several tenths of an eV."]}, "run_times": ["a search for a fragment's poses with the learned potential PET-MAD (135 atoms): 1,835 s on 16 vCPUs (AMD EPYC).", "a search for a step's saddles with the learned potential PET-MAD (135 atoms): 1,821 s on 16 vCPUs (AMD EPYC).", "rev-vdW-DF2 search for a saddle and its ends in our DFT code, with the learned potential PET-MAD choosing the steps (135 atoms): 7,647 s on 16 vCPUs (Intel Xeon).", "rev-vdW-DF2 relaxation of a slab in our DFT code (108 atoms): 70 s on 16 vCPUs (AMD EPYC).", "rev-vdW-DF2 single point on a slab in our DFT code, with a search for lower electronic states, 3 runs (108 to 135 atoms): 65 to 826 s each on 16 vCPUs (AMD EPYC).", "r²SCAN+rVV10 single point on a slab in our DFT code, with a search for lower electronic states, 2 runs (108 to 135 atoms): 272 to 336 s each on 16 vCPUs (AMD EPYC, Intel Xeon).", "optB88-vdW single point on a slab in our DFT code, with a search for lower electronic states, 2 runs (108 to 135 atoms): 76 to 158 s each on 16 vCPUs (AMD EPYC, Intel Xeon).", "RPBE single point on a slab in our DFT code, with a search for lower electronic states, 2 runs (108 to 135 atoms): 70 to 174 s each on 16 vCPUs (AMD EPYC, Intel Xeon).", "searches for saddles and their ends with a learned potential, and not DFT (135 atoms): 12 s on one shared H100.", "rev-vdW-DF2 force constants of an adsorbate by finite differences in our DFT code, 5 runs (135 atoms): 1,489 to 2,354 s each on 16 vCPUs (AMD EPYC, Intel Xeon)."]}